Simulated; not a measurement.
{"formula": "Ba4ZrO6", "space_group": "R-3c", "property": "large polarons", "method": {"name": "r²SCAN, by Fröhlich's model and Feynman's solution of it, from the band masses, the Born charges and the vibrations at Γ", "program": "dft", "known_error": "In our tests on six simple semiconductors and halides, the electrons' coupling lay within 20% of the value that follows from measurements in five (listed by Devreese, arXiv:cond-mat/0004497) and was half of it in CuCl (whose measured phonon we took from memory), and holes, edges of d or f bands and compounds of Pb, Bi or Po weren't tested."}, "notes": ["Masses are in electron masses, at the polar phonons' energy from each band edge, and α is the Fröhlich coupling. The model leaves out short-range forces, which can trap a carrier whatever its α.", "Here k is in the reciprocal vectors of the cell that is given.", "The remaining notes are on the crystal's structure and ground state.", "The gap in r²SCAN is typically 20 to 30% too narrow, by our tests."], "values": {"electron_frohlich_coupling": null, "electron_polaron_binding_meV": null, "electron_polaron_mass_m_e": null, "hole_frohlich_coupling": 3.93, "hole_polaron_binding_meV": 227, "hole_polaron_mass_m_e": 3.9, "mean_longitudinal_polar_phonon_meV": 55}, "structure": {"cell": {"a": 10.412, "c": 12.926}, "sites": [["Ba", "6a", 0, 0, 0.25], ["Ba", "18e", 0.3611, 0, 0.25], ["Zr", "6b", 0, 0, 0], ["O", "36f", 0.0234, 0.1772, 0.4036]], "relaxed_in": "r²SCAN", "starting_structure": "a calculated one from the Materials Project"}, "ground_state": {"method": "r²SCAN", "program": "dft", "energy_above_hull_meV_per_atom": 53, "magnetic_order": "none"}, "notes_on_the_results": {"notes": ["ε∞ is 4.06 and ε₀ is 26.0, and 1/ε∞ − 1/ε₀, as a mean over directions, is 0.208. The longitudinal polar modes that screen most lie between 31 and 64 meV.", "Electrons, at Γ: the conductivity mass is 6.8, and α uses ⟨√m⟩² = 7.2. Summed over the polar modes, α is 8.90, and with a mean phonon of 55 meV the length √(ħ/2mω) is 3.1 Å. The polaron is bound by 623 meV, and its mass is 510. The polaron's binding and mass are unsure, since so strongly coupled a carrier may well trap itself and hop, which a large polaron's model doesn't describe. None of these numbers for the electrons counts as a value, since in r²SCAN another valley at a point near k = (0, 0.24, 0.64), or a flat stretch of the band, lies within 0.05 eV of their edge, and the model leaves that out.", "Holes, at Γ: the conductivity mass is 1.2, and α uses ⟨√m⟩² = 1.4. Summed over the polar modes, α is 3.93, and with a mean phonon of 55 meV the length √(ħ/2mω) is 7.1 Å. The polaron is bound by 227 meV, and its mass is 3.9. With the band's anisotropy, the coupling is taken to add to the polaron's mass as α = 4.67 would in a round band. By direction and band, the masses run from about 0.56 to 2.4 or more, so one mass stands for them only roughly."]}, "run_times": {"this_property": ["r²SCAN DFPT Γ-point phonons, permittivity and Born charges with their ground state (22 atoms, 3×3×3 k-mesh, further k-points of its own for the field's response): 30 s on 16 vCPUs (AMD EPYC).", "r²SCAN single point with band energies (22 atoms, 3×3×3 k-mesh, bands at 56 k-points): 12 s on 16 vCPUs (AMD EPYC).", "r²SCAN single point with band energies, 6 runs (22 atoms, 3×3×3 k-mesh): from 10 s (bands at 8 k-points) to 15 s (bands at 15 k-points) on 4 vCPUs (AMD EPYC), summing to 77 s.", "Together these used 16 vCPU-minutes."]}}